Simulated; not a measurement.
{"formula": "LiScAs2O7", "space_group": "C2", "property": "infrared spectrum", "method": {"name": "r²SCAN, from the harmonic vibrations at Γ and the Born charges", "program": "our DFT code", "known_error": "In our tests of r²SCAN on 200 measured infrared and Raman lines of 41 crystals, half of the frequencies were within 1.6% and nine in ten within 7%, soft ones worst, but no intensity was compared with a measurement."}, "notes": ["By symmetry, the optical modes are 14A + 16B, seen in both Raman and infrared spectra.", "Only a few kinds of bond are examined in naming a mode's motion, so it may also stretch others.", "The lines are at their harmonic, transverse frequencies, and a negative one is imaginary. Stability away from Γ wasn't calculated. Intensities are areas, averaged over directions and for a mole of the formula as it's written. A relative one has the largest as 100. Brackets give the direction of the field that is absorbed. Only the main shares of the kinetic energy are given.", "The remaining notes are on the crystal's structure and ground state.", "The gap in r²SCAN is typically 20 to 30% too narrow, by our tests."], "caution": "Some of these results are doubtful; see the notes after them.", "structure": {"cell": {"a": 6.794, "b": 8.557, "c": 4.857, "beta": 103.97}, "sites": [["Li", "2a", 0, 0, 0], ["Sc", "2a", 0, 0.3798, 0], ["As", "4c", 0.2161, 0.7141, 0.409], ["O", "2b", 0, 0.7861, 0.5], ["O", "4c", 0.1116, 0.1957, 0.2814], ["O", "4c", 0.1755, 0.5415, 0.2506], ["O", "4c", 0.2475, 0.857, 0.1872]], "relaxed_in": "r²SCAN", "starting_structure": "a calculated one from the Materials Project"}, "values": {"infrared_active_lines": 30, "strongest_line_cm-1": null, "as_calculated_for_the_unstable_structure": {"strongest_line_cm-1": 831, "its_intensity_km_per_mol": 1493, "total_intensity_km_per_mol": 8586, "highest_polar_longitudinal_frequency_cm-1": 1007, "lines": [{"frequency_cm-1": -44, "symmetry": "B (⊥ b)", "relative_intensity": 6, "raman_active": true, "kinetic_energy": "Li 50%, O 48%"}, {"frequency_cm-1": 95, "symmetry": "A (∥ b)", "relative_intensity": 0, "raman_active": true, "kinetic_energy": "O 81%, As 16%", "motion": "bends As₂O₇ groups"}, {"frequency_cm-1": 124, "symmetry": "B (⊥ b)", "relative_intensity": 3, "raman_active": true, "kinetic_energy": "As 43%, O 42%", "motion": "turns As₂O₇ groups"}, {"frequency_cm-1": 165, "symmetry": "B (⊥ b)", "relative_intensity": 10, "raman_active": true, "kinetic_energy": "O 76%"}, {"frequency_cm-1": 170, "symmetry": "A (∥ b)", "relative_intensity": 0, "raman_active": true, "kinetic_energy": "O 55%, As 43%", "motion": "turns As₂O₇ groups"}, {"frequency_cm-1": 200, "symmetry": "A (∥ b)", "relative_intensity": 6, "raman_active": true, "kinetic_energy": "O 63%, As 18%, Sc 18%", "motion": "bends As₂O₇ groups"}, {"frequency_cm-1": 209, "symmetry": "B (⊥ b)", "relative_intensity": 7, "raman_active": true, "kinetic_energy": "Li 57%, Sc 21%, O 19%"}, {"frequency_cm-1": 212, "symmetry": "B (⊥ b)", "relative_intensity": 9, "raman_active": true, "kinetic_energy": "O 59%, As 19%"}, {"frequency_cm-1": 257, "symmetry": "B (⊥ b)", "relative_intensity": 27, "raman_active": true, "kinetic_energy": "O 50%, Li 23%", "motion": "bends As₂O₇ groups"}, {"frequency_cm-1": 277, "symmetry": "A (∥ b)", "relative_intensity": 12, "raman_active": true, "kinetic_energy": "Li 44%, O 41%"}, {"frequency_cm-1": 279, "symmetry": "B (⊥ b)", "relative_intensity": 39, "raman_active": true, "kinetic_energy": "O 57%, Sc 27%", "motion": "bends As₂O₇ groups"}, {"frequency_cm-1": 301, "symmetry": "B (⊥ b)", "relative_intensity": 30, "raman_active": true, "kinetic_energy": "O 82%", "motion": "bends As₂O₇ groups"}, {"frequency_cm-1": 304, "symmetry": "A (∥ b)", "relative_intensity": 14, "raman_active": true, "kinetic_energy": "O 49%, Li 45%"}, {"frequency_cm-1": 306, "symmetry": "B (⊥ b)", "relative_intensity": 10, "raman_active": true, "kinetic_energy": "O 52%, As 19%, Sc 17%"}, {"frequency_cm-1": 347, "symmetry": "A (∥ b)", "relative_intensity": 16, "raman_active": true, "kinetic_energy": "O 83%", "motion": "bends As₂O₇ groups"}, {"frequency_cm-1": 370, "symmetry": "A (∥ b)", "relative_intensity": 6, "raman_active": true, "kinetic_energy": "O 54%, As 28%", "motion": "bends As₂O₇ groups"}, {"frequency_cm-1": 374, "symmetry": "A (∥ b)", "relative_intensity": 0, "raman_active": true, "kinetic_energy": "O 51%, As 34%", "motion": "bends As₂O₇ groups"}, {"frequency_cm-1": 392, "symmetry": "B (⊥ b)", "relative_intensity": 14, "raman_active": true, "kinetic_energy": "O 97%", "motion": "bends As₂O₇ groups"}, {"frequency_cm-1": 407, "symmetry": "B (⊥ b)", "relative_intensity": 17, "raman_active": true, "kinetic_energy": "Sc 47%, As 26%, O 24%", "motion": "stretches Sc–O"}, {"frequency_cm-1": 420, "symmetry": "A (∥ b)", "relative_intensity": 0, "raman_active": true, "kinetic_energy": "O 71%, As 15%", "motion": "bends As₂O₇ groups"}, {"frequency_cm-1": 457, "symmetry": "A (∥ b)", "relative_intensity": 18, "raman_active": true, "kinetic_energy": "O 91%", "motion": "bends As₂O₇ groups"}, {"frequency_cm-1": 474, "symmetry": "B (⊥ b)", "relative_intensity": 26, "raman_active": true, "kinetic_energy": "O 73%, As 16%", "motion": "bends As₂O₇ groups"}, {"frequency_cm-1": 521, "symmetry": "A (∥ b)", "relative_intensity": 10, "raman_active": true, "kinetic_energy": "O 66%, As 32%", "motion": "stretches As–O symmetrically"}, {"frequency_cm-1": 787, "symmetry": "B (⊥ b)", "relative_intensity": 69, "raman_active": true, "kinetic_energy": "O 90%", "motion": "stretches As–O"}, {"frequency_cm-1": 831, "symmetry": "B (⊥ b)", "relative_intensity": 100, "raman_active": true, "kinetic_energy": "O 78%, As 22%", "motion": "stretches As–O antisymmetrically"}, {"frequency_cm-1": 832, "symmetry": "A (∥ b)", "relative_intensity": 59, "raman_active": true, "kinetic_energy": "O 84%, As 16%", "motion": "stretches As–O antisymmetrically"}, {"frequency_cm-1": 853, "symmetry": "A (∥ b)", "relative_intensity": 4, "raman_active": true, "kinetic_energy": "O 82%, As 18%", "motion": "stretches As–O antisymmetrically"}, {"frequency_cm-1": 879, "symmetry": "B (⊥ b)", "relative_intensity": 8, "raman_active": true, "kinetic_energy": "O 86%", "motion": "stretches As–O antisymmetrically"}, {"frequency_cm-1": 925, "symmetry": "B (⊥ b)", "relative_intensity": 16, "raman_active": true, "kinetic_energy": "O 97%", "motion": "stretches As–O"}, {"frequency_cm-1": 935, "symmetry": "A (∥ b)", "relative_intensity": 40, "raman_active": true, "kinetic_energy": "O 93%", "motion": "stretches As–O"}]}}, "ground_state": {"method": "r²SCAN", "program": "our DFT code", "energy_above_hull_meV_per_atom": 0, "magnetic_order": "none"}, "repeats": [{"of": "the infrared spectrum", "report": ["Where the record gives no value, any figure that this repeat has for it isn't a value either.", "The force constants were calculated again, by displacements in VASP with r²SCAN, on the first calculation's structure, with no atom relaxed again. The highest mode lies at 918 cm⁻¹. The lowest lies at 48i."]}], "notes_on_the_results": {"notes": ["No line or strength counts as a value, since the structure is unstable.", "The Born charges, as means over directions and each element's atoms, are 1.22 for Li, 4.13 for Sc, 3.91 for As and −1.88 for O. A line's dipole needn't follow from the mean Born charges, since their principal values run from −3.63 to −1.03 for O.", "An imaginary frequency means that in r²SCAN the crystal would distort along that vibration. Moving the atoms along the vibration at 44i cm⁻¹ would lower the space group to P1."]}, "run_times": {"this_property": ["Our DFT code, r²SCAN DFPT Γ-point phonons, permittivity and Born charges with their ground state (11 atoms, 75 k-points, further k-points of its own for the field's response): 24 s on 16 vCPUs (AMD EPYC)."]}}